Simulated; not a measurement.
{"formula": "UGa2", "space_group": "P6/mmm", "property": "orbital make-up of the electronic states", "method": {"name": "r²SCAN, with Löwdin's projections of the states", "program": "our DFT code", "known_error": "In our tests on 61 crystals, our DFT code and VASP agreed within 0.05 eV on a centre and 1 point on a share nine times in ten, but another choice of orbitals often changes a share by 10 to 60% of itself, and typically moves a centre by 0.1 eV, or by 0.3 for an early metal's d and 0.7 for a metal's p."}, "notes": ["Our DFT code projects the states on free atoms' orbitals, made orthogonal by Löwdin's method, and our own script averages over energy, so counts and shares are approximate.", "A shell's centre is the mean energy of the middle 80% of its filled states, over all its element's atoms, and its marks are the means around their 10% and 90% points. Its count includes its share of the bonds, so a formally empty shell has one too.", "Energies are from the Fermi level, and states are counted down to −12 eV, or −17 for U 6d, Ga 4s and Ga 4p. A shell may have gaps between its marks, so its centre is a mean and needn't be a level. Weight in a distant band can pull a mark far out, and the centre too.", "In reality the 5f states of U are much changed by spin–orbit coupling and by correlation, which are left out, so their figures are only a rough guide.", "Densities of states are of both spins, and are converged to about 5%, except beside narrow peaks and in dips. Those at the Fermi level are averaged over about 0.1 eV, so beside a steep edge they take in its tail.", "The rest of the states lies in shells that aren't named, such as most elements' outer s, or in no orbital, as between the atoms. Most metals' empty p shells aren't projected on, so their neighbours' counts and shares take in part of that weight.", "The d shell of U is wide enough to take in part of the neighbours' states, so its weight in the filled states and at the Fermi level can be too high.", "The remaining notes are on the crystal's structure and ground state.", "A partly filled 5f shell has several states in r²SCAN, and a calculation can end in one that is up to 0.1 eV per atom above the lowest, with another gap and another ranking of the magnetic orders. In our tests, r²SCAN's volumes for metals with moments on uranium ran from 4% too small to 7% too large.", "DFT can miss strong correlation in the 5f bands of uranium, so the real states at the Fermi level may be quite different.", "r²SCAN can give a metal moments that are too large, or that the real one lacks, and can choose the wrong order."], "caution": "The crystal's structure or ground state is in some doubt; see the notes after the results.", "values": {"filled_shells": {"U 6d": {"electrons_per_atom": 2.6, "centre_eV": -2.31, "lower_mark_eV": -7.3, "upper_mark_eV": -0.5}, "U 5f": {"electrons_per_atom": 2.9, "centre_eV": -0.64, "lower_mark_eV": -1.5, "upper_mark_eV": -0.3}, "Ga 4s": {"electrons_per_atom": 0.9, "centre_eV": -7.06, "lower_mark_eV": -9.2, "upper_mark_eV": -3.6}, "Ga 4p": {"electrons_per_atom": 2.1, "centre_eV": -2.75, "lower_mark_eV": -7.1, "upper_mark_eV": -0.8}}, "states_at_the_fermi_level_per_eV_per_atom": 0.64, "mean_states_per_eV_per_atom_in_ranges_from_the_fermi_level": {"−1.5 to 0 eV": 1.2, "−0.3 to 0 eV": 0.65, "0 to 0.3 eV": 0.55, "0 to 1.5 eV": 1.2}, "shares_at_the_fermi_level_percent": {"U 5f": 52, "U 6d": 31, "Ga 4p": 15, "Ga 4s": 1, "the rest": 1}, "states_at_the_fermi_level_per_eV_per_atom_of_its_element": {"U 6d": 0.59, "U 5f": 0.99, "Ga 4s": 0.007, "Ga 4p": 0.15}}, "structure": {"cell": {"a": 4.241, "c": 4.1}, "sites": [["U", "1a", 0, 0, 0], ["Ga", "2d", "1/3", "2/3", 0.5]], "relaxed_in": "r²SCAN", "starting_structure": "a measured one from the Crystallography Open Database"}, "ground_state": {"method": "r²SCAN", "program": "our DFT code", "energy_above_hull_meV_per_atom": 0, "magnetic_order": "antiferromagnetic"}, "notes_on_the_results": {"notes": ["Within 1.5 eV of the Fermi level the density of states, per eV and atom and averaged over about 0.1 eV, is highest (2.28) at −0.65 eV. It stays above half of that from −1.13 to −0.33 eV. Within 1.5 eV of the Fermi level it is lowest (0.36) at +0.45 eV.", "The remaining notes are on the crystal's structure and ground state.", "The ground state's moments on uranium are the spins alone, without the orbital moments that spin–orbit coupling brings. The real moments on uranium, and their order, may be quite different, and in many such metals they vanish.", "In its magnetic order, a distortion strains the crystal by up to 0.9% and shifts atoms by up to 0.01 Å, which is averaged out in the structure that is given."]}, "run_times": {"this_property": ["Our DFT code, r²SCAN single point with density of states (12 atoms, 225 k-points, 1,152-point k-mesh for the density of states, spin-polarised): 52 s on 16 vCPUs (AMD EPYC)."]}}